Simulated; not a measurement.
{"formula": "Sm3BeCrS7", "space_group": "P6_3", "property": "band gap and magnetic moments under pressure", "method": {"name": "r²SCAN, from cells of slightly less and more volume with the shape and atoms relaxed, at 0 K", "program": "our DFT code", "known_error": "In our tests of r²SCAN on nine mostly stiff crystals without moments, the gap's dE/d ln V was on average 1.0 eV from the measured one and its dE/dP 7 meV per GPa, though a soft crystal's error per GPa can be many times that, and those tests say nothing of a magnet's slopes; none of those tests used our PAW files with 4f in the core."}, "notes": ["With 4f held in the core, the band edges are those of the other electrons, and the real crystal may have a 4f level between them.", "The remaining notes are on the crystal's structure and ground state.", "Sm is calculated as trivalent, with its 4f electrons held in the core, so their moment and levels are left out. Its PAW file is pslibrary's, regenerated with an added f projector that was set by agreement with VASP.", "Sm's empty 4f level may really lie below the conduction band, and narrow the gap.", "r²SCAN can choose the wrong magnetic order, or give one to a crystal that really has none."], "caution": "The crystal's structure or ground state is in some doubt; see the notes after the results.", "values": {"gap_slope_with_pressure_meV_per_GPa": -45.8, "gap_slope_with_log_volume_eV": 2.86, "least_direct_gap_slope_with_log_volume_eV": 2.92, "log_moment_slope_with_log_volume": 0.19, "hydrostatic_bulk_modulus_GPa": 62.5}, "structure": {"cell": {"a": 9.753, "c": 6.05}, "sites": [["Sm", "6c", 0.1538, 0.3934, 0], ["Be", "2b", "1/3", "2/3", 0.413], ["Cr", "2a", 0, 0, 0.322], ["S", "2b", "1/3", "2/3", 0.7608], ["S", "6c", 0.0906, 0.223, 0.5779], ["S", "6c", 0.1032, 0.58, 0.2832]], "relaxed_in": "r²SCAN", "starting_structure": "a calculated one from the Materials Project"}, "ground_state": {"method": "r²SCAN", "program": "our DFT code", "energy_above_hull_meV_per_atom": 34, "band_gap_eV": 1.46, "magnetic_order_without_4f_moments": "antiferromagnetic"}, "notes_on_the_results": {"notes": ["With 2% less and more volume (steps of 0.02 in ln V), and the shape and atoms relaxed, in the same magnetic order, the pressure changes by +1.30 and −1.20 GPa, which is a bulk modulus of 62.5 GPa. Each 1% of volume changes a by 0.36% and c by 0.28%.", "The r²SCAN gap changes by −58 meV when squeezed and by +57 meV when stretched, so dE/d ln V is 2.86 eV and dE/dP is −45.8 meV per GPa.", "The least direct gap changes by −59 meV when squeezed and by +58 meV when stretched, so its dE/d ln V is 2.92 eV and its dE/dP is −46.7 meV per GPa.", "The integral of the spin density's size, which is 0.28 μB per atom, changes by −0.39% when squeezed and by +0.39% when stretched, so d ln m/d ln V is 0.19.", "The remaining notes are on the crystal's structure and ground state.", "Without a U, the gap in r²SCAN of a compound with moments on an open d shell can be several times too narrow."]}, "run_times": {"this_property": ["Our DFT code, r²SCAN relaxation in a fixed cell, 5 runs (24 atoms, 96 k-points, spin-polarised): from 39 s (1 step) to 84 s (5 steps) on 16 vCPUs (AMD EPYC), summing to 5.2 min.", "Our DFT code, r²SCAN single point with band energies, 3 runs (24 atoms, 96 k-points, bands at 41 k-points, spin-polarised): 47 to 50 s each on 16 vCPUs (AMD EPYC), summing to 2.4 min.", "Together these used 2.0 vCPU-hours."]}}